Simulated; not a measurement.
{"series": "Capture at the levels of Sc_Al–Y_Al in wurtzite AlN", "what_changes": "the charge", "about": "These values are gathered from the members' own records, and the series may have further members that aren't given here. A pair of members is compared in the methods that have both. The methods disagree on it if two put it in opposite orders, each by more than any stated margin, and it's otherwise too close to tell if one is within that margin. Signs are counted likewise. A percentage is null where the mean size is within the margin. Agreement between methods doesn't show that they're right.", "quantities": [{"quantity": "the level above the valence band, in eV", "methods_and_checks": ["DFT, in supercells of 120 to 224 sites, with the screened hybrid HSE06, r²SCAN with 1/ε∞ of exact exchange (DD-r²SCAN), the middle-range hybrid HISS and plain r²SCAN. Each has its own band edges and its own curves, along the line between the two charges' minima. A small v is a vacancy. HSE06's levels passed their lab check, missing 55 measured ones, mostly in Si, Ge and GaN, by 0.13 eV on average (10% of the gap), while HISS's and r²SCAN's failed it. HSE06's differences within a host missed by 0.14 eV, nearly their own mean size, its only three in oxides were about 0.4 eV too shallow, and no gate oxide or silicon nitride was checked."], "members": [{"member": "(+1/0)", "note": "Its own record has further notes. It's outside the gap in r²SCAN.", "HSE06": 0.1, "DD-r²SCAN": 0.61, "HISS": 0.48, "r²SCAN": -0.26}, {"member": "(0/-1)", "note": "Its own record has further notes.", "HSE06": 5.41, "DD-r²SCAN": 5.94, "HISS": 5.97, "r²SCAN": 4.81}], "agreement": {"margin": 0.03, "all methods": {"on_each_pair's_order": {"disagree": 0}}, "DD-r²SCAN against HSE06": {"on_each_member's_sign": {"agree": 2, "disagree": 0}, "on_each_pair's_order": {"disagree": 0}, "mean_difference": 0.52, "mean_absolute_difference_as_percent_of_the_mean_size": 18.9, "mean_absolute_difference_in_changes_between_members_as_percent_of_their_mean_size": 0.4}, "HISS against HSE06": {"on_each_member's_sign": {"agree": 2, "disagree": 0}, "on_each_pair's_order": {"disagree": 0}, "mean_difference": 0.47, "mean_absolute_difference_as_percent_of_the_mean_size": 17.1, "mean_absolute_difference_in_changes_between_members_as_percent_of_their_mean_size": 3.4}, "r²SCAN against HSE06": {"on_each_pair's_order": {"disagree": 0}, "mean_difference": -0.48, "mean_absolute_difference_as_percent_of_the_mean_size": 17.4, "mean_absolute_difference_in_changes_between_members_as_percent_of_their_mean_size": 4.5}}}, {"quantity": "the mean of the two charges' relaxation energies, in eV", "methods_and_checks": ["DFT, in supercells of 120 to 224 sites, with the screened hybrid HSE06, r²SCAN with 1/ε∞ of exact exchange (DD-r²SCAN), the middle-range hybrid HISS and plain r²SCAN. Each has its own band edges and its own curves, along the line between the two charges' minima. A small v is a vacancy. These missed their lab check: 20 in HSE06, mostly in GaN, were too large by 0.17 eV on average (53% of their mean), as an offset and not a factor, though changes within a host were good to 28%."], "members": [{"member": "(+1/0)", "note": "Its own record has further notes. HSE06's and r²SCAN's rest on an extended curve.", "HSE06": 0.72, "DD-r²SCAN": 0.82, "HISS": 0.9}, {"member": "(0/-1)", "note": "Its own record has further notes.", "HSE06": 0.84, "DD-r²SCAN": 0.94, "HISS": 0.93, "r²SCAN": 0.84}]}]}